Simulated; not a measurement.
{"formula": "SrCaHgAs2", "space_group": "Cmc2_1", "property": "effective masses", "method": {"name": "r²SCAN+rVV10 without spin–orbit coupling or phonons, as the bare bands' conductivity masses, averaged over each edge's carriers at 300 K", "program": "The DFT code and BoltzTraP2 26.3.1", "known_error": "In our tests against HSE06 with spin–orbit coupling, r²SCAN's mean masses were 8% off for the electrons of 12 semiconductors and 13% off for the holes of nine, which were mostly too light."}, "notes": ["A carrier's mass is the harmonic mean over directions.", "The distance to the next band is the least at one k-point, among the states within 0.1 eV of the edge.", "Spin–orbit coupling on its heavy atoms can change the masses markedly.", "The remaining notes are on the crystal's structure and ground state.", "Without spin–orbit coupling, a narrow gap in r²SCAN+rVV10 of a compound of Sb, Te, Hg or Tl can be too wide as well as too narrow."], "structure": {"cell": {"a": 4.364, "b": 17.185, "c": 6.976}, "sites": [["Sr", "4a", 0, 0.1973, 0], ["Ca", "4a", 0, 0.0257, 0.3217], ["Hg", "4a", 0, 0.3992, 0.1549], ["As", "4a", 0, 0.1745, 0.5261], ["As", "4a", 0, 0.4394, 0.5364]], "relaxed_in": "r²SCAN+rVV10", "starting_structure": "a calculated one from the Open Quantum Materials Database"}, "values": {"electron_mass_mₑ": 0.13, "electron_masses_by_direction_mₑ": {"along c": 0.11, "along a": 0.13, "along b": 0.16}, "electron_density_of_states_mass_mₑ": 0.12, "effective_density_of_conduction_states_at_300_K_per_cm3": 1e+18, "conduction_bottom_at": "Γ", "distance_to_the_next_conduction_band_eV": 0.51, "hole_mass_mₑ": 0.26, "hole_masses_by_direction_mₑ": {"along a": 0.12, "along b": 0.48, "along c": 0.83}, "hole_density_of_states_mass_mₑ": 0.34, "effective_density_of_valence_states_at_300_K_per_cm3": 4.9e+18, "valence_top_at": "Γ", "distance_to_the_next_valence_band_eV": 0.09}, "ground_state": {"method": "r²SCAN+rVV10", "program": "dft", "energy_above_hull_meV_per_atom": 0, "magnetic_order": "none"}, "run_times": {"this_property": ["r²SCAN+rVV10 single point with band energies, 6 runs (10 atoms, 120 k-points): from 5 s (bands at 42 k-points) to 35 s (bands at 320 k-points) on 16 vCPUs, summing to 92 s.", "BoltzTraP2, band interpolation and Boltzmann transport (10 atoms, 5 bands, 298 irreducible k-points): 10 s on 4 vCPUs (AMD EPYC).", "Together these used 25 vCPU-minutes."]}}